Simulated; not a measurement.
{"formula": "SrF2", "space_group": "Fm-3m", "property": "relaxed structure and ground state", "method": {"name": "HSEsol", "program": "dft", "in_general": "The crystal is relaxed with density functional theory in a plane-wave PAW code, using HSEsol, a hybrid of PBEsol with a quarter of exact exchange at short range, with spin. DFT starts from a learned potential's guess (PET-MAD or PET-OMat) where that lies near the starting structure, and from the starting structure too where the guess goes far. A few collinear magnetic orders are tried wherever a moment survives, and the relaxation keeps the starting symmetry unless such an order lowers it. All this is at 0 K, for perfectly ordered crystals, without zero-point energy, spin–orbit coupling, a Hubbard U or long-range dispersion forces. Here r²SCAN relaxes each crystal first and searches its magnetic orders. HSEsol then relaxes it again on a coarser k-mesh, and its energy is corrected to the usual mesh by the change that r²SCAN shows between the two. In HSE06, where we tested it, that leaves an error of about 2 meV per atom in an insulator, and up to 20 in a metal. Where both functionals give a crystal no moments and a gap of over 0.15 eV, and r²SCAN shows that the coarser mesh displaces its structure, that is corrected in the same way.", "caveats": ["HSEsol keeps HSE06's screening length, which HSE06's authors chose partly by its agreement with 13 solids' measured band gaps, and this crystal may have been among them."]}, "values": {"volume_Å3_per_atom": 15.74, "density_g_per_cm3": 4.42, "formation_energy_eV_per_atom": -4.122, "band_gap_eV": 9.06, "least_direct_gap_eV": 9.15, "magnetic_order": "none"}, "structure": {"cell": {"a": 5.737}, "sites": [["Sr", "4a", 0, 0, 0], ["F", "8c", 0.25, 0.25, 0.25]], "relaxed_in": "HSEsol", "starting_structure": "a measured one from the Crystallography Open Database", "before_relaxation": {"space_group": "Fm-3m", "cell": {"a": 5.8}, "sites": [["Sr", "4a", 0, 0, 0], ["F", "8c", 0.25, 0.25, 0.25]]}}, "measured": ["Measured at an unlisted temperature: a = 5.800 Å (Wyckoff, Crystal Structures, volume 1, 1963; COD 9009043). The relaxed volume is 3.2% smaller."], "notes_on_the_results": {"notes": ["Relaxed SrF₂: space group Fm-3m, 3 atoms in the primitive cell, 15.74 Å³ per atom, 4.42 g/cm³", "Neighbours: Sr has 8 F at 2.48 Å [SrF₈ cube]. F has 4 Sr at 2.48 Å.", "Formation energy: −4.122 eV per atom, from fcc Sr (space group Fm-3m, ferromagnetic in the lowest state that our search found in HSEsol, unlike the real metal) and F₂ molecules.", "Magnetism: no moments.", "r²SCAN had relaxed the crystal to 16.18 Å³ per atom.", "Band gap (HSEsol): 9.06 eV, indirect, from X to Γ. The least direct gap is 9.15 eV, at Γ. On this structure r²SCAN's gap is 7.75 eV, and its least direct gap is 7.85 eV."]}, "run_times": {"this_calculation": ["r²SCAN single point, 4 runs (3 atoms): from 1 s (9×9×9 k-mesh) to 3 s (6×6×6 k-mesh, spin-polarised) on 4 vCPUs (Intel Xeon), summing to 6 s.", "r²SCAN relaxation (3 atoms, 6×6×6 k-mesh, 4 steps): 3 s on 4 vCPUs (Intel Xeon).", "HSEsol relaxation (3 atoms, 4×4×4 k-mesh, 4 steps): 5 s on 16 vCPUs (Intel Xeon).", "r²SCAN single point with band energies, 2 runs (3 atoms, 6×6×6 k-mesh): 1 s (bands at 5 k-points) and 2 s (bands at 52 k-points) on 4 vCPUs (Intel Xeon).", "HSEsol single point with band energies (3 atoms, 5×5×5 k-mesh, bands at 1 k-point): 3 s on 16 vCPUs (Intel Xeon).", "Together these used 2.9 vCPU-minutes."]}}